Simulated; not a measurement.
{"material": "β-Al₀.₇₅Ga₁.₂₅O₃/β-Al₀.₅Ga₁.₅O₃ on β-AlGaO₃(001)", "family": "junctions of β-Ga₂O₃'s alloys", "design": {"substrate": "beta-AlGaO3", "face": "001", "first": "beta-Al0.75Ga1.25O3", "second": "beta-Al0.5Ga1.5O3"}, "junction": "β-Al₀.₇₅Ga₁.₂₅O₃/β-Al₀.₅Ga₁.₅O₃ on β-AlGaO₃(001)", "structure": "β-gallia", "substrate": "β-AlGaO₃", "face": "(001)", "method": {"program": "dft", "version": "0.2.0 for most permittivities and relaxations of superlattices", "settings": "PAW at 520 eV. Each layer is relaxed in r²SCAN as a strained bulk crystal. Its band edges are those of a dielectric-dependent hybrid, which is PBE0 with its share of exact exchange set once to the inverse of the layer's electronic permittivity in r²SCAN. r²SCAN adds the shifts from a finer k-mesh and from spin–orbit coupling. The potentials at the atoms of an r²SCAN superlattice line up the two layers, whose middles are held while the interfaces relax, and the barriers are the mean of its two interfaces'."}, "check_against_measurements": {"summary": "The barrier for electrons was compared with 10 measured junctions of β-(Al,Ga)₂O₃ on β-Ga₂O₃ (Bhuiyan et al., 2020, 2021 and 2023; Wakabayashi et al., 2018), each a valence offset from photoemission plus measured gaps, with up to 52% Al, which was rounded to eighths. Its mean error was 0.07 eV in a value and 0.12 eV in a change between two junctions, but nine of the ten come from one laboratory and are uncertain by 0.15 to 0.2 eV, and four are on (100), which isn't offered here since its calculated value depends by up to 0.2 eV on where the alloy's cell is cut. The barrier for holes, on which the type of alignment rests, failed its check, and the face's effect, alloys with In or more Al, other substrates and the gaps are unchecked.", "properties": {"barrier for electrons": {"bar": "met", "least_change_taken_as_resolved": "0.2 eV"}}, "failed": {"barrier for holes": "an error in a change of 0.133 eV, against a bar of 0.06 and 0.125 for predicting no change"}}, "warnings": "An alloy is one small ordered cell, the interfaces are undoped, and the atoms don't vibrate. Whether a layer could be grown, or would relax its strain, separate or take another structure, is untested.", "definitions": "The barrier for electrons is the second layer's conduction edge less the first's, and that for holes is the first's valence edge less the second's. Of the four methods, the last is the result, and the only one that the check against measurements speaks of. The substrate only sets the lattice in the plane. Strain is positive under tension, against a lattice that in an alloy is interpolated linearly between calculated ones.", "barriers_from_the_first_layer_into_the_second_eV": {"r²SCAN": {"electrons": -0.216, "holes": -0.028}, "HSE06": {"electrons": -0.208, "holes": -0.037}, "dielectric-dependent hybrid": {"electrons": -0.242, "holes": -0.093}, "that hybrid with spin–orbit coupling": {"electrons": -0.241, "holes": -0.093}}, "calculated_alignment": "between straddling and staggered, as one barrier is under 0.1 eV", "layers": [{"material": "β-Al₀.₇₅Ga₁.₂₅O₃", "is_an_ordered_model_of_an_alloy": true, "strains_along_the_cell_vectors_in_the_plane_percent": [-0.46, -0.57], "principal_strains_in_the_plane_percent": [-0.57, -0.46], "strain_along_the_growth_percent": 0.17, "mean_bonds_A": {"Al–O": 1.93, "Ga–O": 1.983, "Ga–O in tetrahedra": 1.84}, "electronic_permittivity_r2scan": 3.44, "share_of_exact_exchange": 0.29, "orbitals_of_the_edges_r2scan": {"valence": {"O 2p": 0.98, "Ga 4p": 0.008}, "conduction": {"O 2s": 0.309, "O 2p": 0.053, "Al 3s": 0.129, "Ga 4s": 0.495, "Ga 4p": 0.012}}, "gap_eV": {"r²SCAN": 3.711, "HSE06": 4.846, "dielectric-dependent hybrid": 5.993, "that hybrid with spin–orbit coupling": 5.994}, "structure_before_relaxing_A": {"symbols": ["O", "O", "O", "O", "O", "O", "O", "O", "O", "O", "O", "O", "Al", "Al", "Al", "Ga", "Ga", "Ga", "Ga", "Ga"], "cell": [[12.031, 0.0, 0.0], [0.0, 2.974, 0.0], [-1.382678, 0.0, 5.587144]], "positions": [[1.83302, 0.0, 0.614586], [7.84852, 1.487, 0.614586], [5.612028, 0.0, 1.435896], [11.627528, 1.487, 1.435896], [9.345407, 0.0, 2.441582], [3.329907, 1.487, 2.441582], [1.302915, 0.0, 3.145562], [7.318415, 1.487, 3.145562], [5.036294, 0.0, 4.151248], [-0.979206, 1.487, 4.151248], [8.815301, 0.0, 4.972558], [2.799801, 1.487, 4.972558], [7.506299, 0.0, 1.754363], [1.490799, 1.487, 1.754363], [3.142023, 0.0, 3.832781], [9.157523, 1.487, 3.832781], [10.664761, 0.0, 1.145364], [4.649261, 1.487, 1.145364], [-0.016439, 0.0, 4.441779], [5.999061, 1.487, 4.441779]]}, "structure_after_relaxing_A": {"symbols": ["O", "O", "O", "O", "O", "O", "O", "O", "O", "O", "O", "O", "Al", "Al", "Al", "Ga", "Ga", "Ga", "Ga", "Ga"], "cell": [[12.031, 0.0, 0.0], [0.0, 2.974, 0.0], [-1.403, 0.0, 5.579651]], "positions": [[1.840048, -0.0, 0.675806], [7.796751, 1.487, 0.639458], [5.639546, 0.0, 1.425404], [11.703074, 1.487, 1.455882], [9.294291, -0.0, 2.404518], [3.300584, 1.487, 2.45031], [1.337655, 0.0, 3.130932], [7.278413, 1.487, 3.095529], [4.951289, -0.0, 4.130136], [-0.983044, 1.487, 4.155051], [8.772342, -0.0, 4.98082], [2.783936, 1.487, 4.915155], [7.466563, -0.0, 1.750045], [1.49967, 1.487, 1.789263], [3.138944, 0.0, 3.7985], [9.150913, 1.487, 3.812808], [10.676713, 0.0, 1.159334], [4.618156, 1.487, 1.119122], [0.037066, 0.0, 4.471223], [5.977089, 1.487, 4.437217]]}}, {"material": "β-Al₀.₅Ga₁.₅O₃", "is_an_ordered_model_of_an_alloy": true, "strains_along_the_cell_vectors_in_the_plane_percent": [-0.91, -1.1], "principal_strains_in_the_plane_percent": [-1.1, -0.91], "strain_along_the_growth_percent": 0.57, "mean_bonds_A": {"Al–O": 1.931, "Ga–O": 1.98, "Ga–O in tetrahedra": 1.838}, "electronic_permittivity_r2scan": 3.55, "share_of_exact_exchange": 0.282, "orbitals_of_the_edges_r2scan": {"valence": {"O 2p": 0.984, "Ga 4p": 0.005, "Ga 3d": 0.006}, "conduction": {"O 2s": 0.309, "O 2p": 0.047, "Al 3s": 0.072, "Ga 4s": 0.555, "Ga 4p": 0.016}}, "gap_eV": {"r²SCAN": 3.467, "HSE06": 4.6, "dielectric-dependent hybrid": 5.659, "that hybrid with spin–orbit coupling": 5.659}, "structure_before_relaxing_A": {"symbols": ["O", "O", "O", "O", "O", "O", "O", "O", "O", "O", "O", "O", "Al", "Ga", "Al", "Ga", "Ga", "Ga", "Ga", "Ga"], "cell": [[12.031, 0.0, 0.0], [0.0, 2.974, 0.0], [-1.389428, 0.0, 5.62705]], "positions": [[1.832278, 0.0, 0.618976], [7.847778, 1.487, 0.618976], [5.610293, 0.0, 1.446152], [11.625793, 1.487, 1.446152], [9.342457, 0.0, 2.459021], [3.326957, 1.487, 2.459021], [1.299115, 0.0, 3.168029], [7.314615, 1.487, 3.168029], [5.031279, 0.0, 4.180898], [-0.984221, 1.487, 4.180898], [8.809294, 0.0, 5.008075], [2.793794, 1.487, 5.008075], [7.50418, 0.0, 1.766894], [1.48868, 1.487, 1.766894], [3.137393, 0.0, 3.860156], [9.152893, 1.487, 3.860156], [10.663377, 0.0, 1.153545], [4.647877, 1.487, 1.153545], [-0.021805, 0.0, 4.473505], [5.993695, 1.487, 4.473505]]}, "structure_after_relaxing_A": {"symbols": ["O", "O", "O", "O", "O", "O", "O", "O", "O", "O", "O", "O", "Al", "Ga", "Al", "Ga", "Ga", "Ga", "Ga", "Ga"], "cell": [[12.031, 0.0, 0.0], [0.0, 2.974, 0.0], [-1.392103, 0.0, 5.624868]], "positions": [[1.887959, 0.0, 0.627967], [7.81489, 1.487, 0.657035], [5.651659, -0.0, 1.436089], [11.634934, 1.487, 1.441801], [9.28224, 0.0, 2.427054], [3.363568, 1.487, 2.508157], [1.356657, -0.0, 3.197814], [7.27533, 1.487, 3.116711], [4.987238, 0.0, 4.18878], [-0.996037, 1.487, 4.183067], [8.750939, -0.0, 4.996901], [2.824007, 1.487, 4.967833], [7.462554, 0.0, 1.771528], [1.499101, 1.487, 1.797265], [3.176344, -0.0, 3.85334], [9.139796, 1.487, 3.827603], [10.616364, -0.0, 1.136373], [4.632333, 1.487, 1.130732], [0.022533, 0.0, 4.488496], [6.006564, 1.487, 4.494136]]}}], "superlattice": {"thicknesses_A": {"β-Al₀.₅Ga₁.₅O₃": 14.1, "β-Al₀.₇₅Ga₁.₂₅O₃": 13.9}, "atoms_held": [1, 4, 7, 10, 13, 16, 19, 21, 23, 25, 26, 28, 31, 34, 37, 39, 41, 44, 46, 48, 51, 53, 54, 56, 58, 60, 63, 66, 69, 72, 75, 78, 80, 82, 85, 88, 91, 93, 95, 98], "structure_before_relaxing_A": {"symbols": ["O", "O", "O", "O", "O", "O", "O", "O", "O", "O", "O", "O", "O", "O", "O", "O", "O", "O", "O", "O", "O", "O", "O", "O", "O", "O", "O", "O", "O", "O", "Al", "Al", "Al", "Ga", "Ga", "Ga", "Al", "Al", "Ga", "Ga", "Ga", "Ga", "Ga", "Ga", "Ga", "Ga", "Ga", "Ga", "Ga", "Ga", "O", "O", "O", "O", "O", "O", "O", "O", "O", "O", "O", "O", "O", "O", "O", "O", "O", "O", "O", "O", "O", "O", "O", "O", "O", "O", "O", "O", "O", "O", "Al", "Al", "Al", "Al", "Al", "Al", "Al", "Ga", "Ga", "Ga", "Ga", "Ga", "Ga", "Ga", "Ga", "Ga", "Ga", "Ga", "Ga", "Ga"], "cell": [[12.031, 0.0, 0.0], [0.0, 2.974, 0.0], [5.043242, 0.0, 28.011297]], "positions": [[1.887959, 0.0, 0.627967], [12.526856, 0.0, 6.252835], [11.134753, 0.0, 11.877703], [7.81489, 1.487, 0.657035], [6.422787, 1.487, 6.281903], [5.030684, 1.487, 11.906771], [5.651659, 0.0, 1.436089], [4.259556, 0.0, 7.060957], [2.867453, 0.0, 12.685825], [11.634934, 1.487, 1.441801], [10.242831, 1.487, 7.066669], [8.850728, 1.487, 12.691537], [9.28224, 0.0, 2.427054], [7.890137, 0.0, 8.051922], [6.498034, 0.0, 13.67679], [3.363568, 1.487, 2.508157], [1.971465, 1.487, 8.133025], [12.610362, 1.487, 13.757893], [1.356657, 0.0, 3.197814], [11.995554, 0.0, 8.822682], [7.27533, 1.487, 3.116711], [5.883227, 1.487, 8.741579], [4.987238, 0.0, 4.18878], [3.595135, 0.0, 9.813648], [11.034963, 1.487, 4.183067], [9.64286, 1.487, 9.807935], [8.750939, 0.0, 4.996901], [7.358836, 0.0, 10.621769], [2.824007, 1.487, 4.967833], [13.462904, 1.487, 10.592701], [7.462554, 0.0, 1.771528], [6.070451, 0.0, 7.396396], [4.678348, 0.0, 13.021264], [1.499101, 1.487, 1.797265], [12.137998, 1.487, 7.422133], [10.745895, 1.487, 13.047001], [3.176344, 0.0, 3.85334], [1.784241, 0.0, 9.478208], [9.139796, 1.487, 3.827603], [7.747693, 1.487, 9.452471], [10.616364, 0.0, 1.136373], [9.224261, 0.0, 6.761241], [7.832158, 0.0, 12.386109], [4.632333, 1.487, 1.130732], [3.24023, 1.487, 6.7556], [13.879127, 1.487, 12.380468], [12.053533, 0.0, 4.488496], [10.66143, 0.0, 10.113364], [6.006564, 1.487, 4.494136], [4.614461, 1.487, 10.119004], [9.689291, 0.0, 17.527801], [8.286291, 0.0, 23.107452], [3.614994, 1.487, 17.491453], [14.242994, 1.487, 23.071104], [13.488789, 0.0, 18.277399], [12.085789, 0.0, 23.85705], [7.521317, 1.487, 18.307877], [6.118317, 1.487, 23.887528], [5.112534, 0.0, 19.256513], [15.740534, 0.0, 24.836164], [11.149827, 1.487, 19.302305], [9.746827, 1.487, 24.881956], [10.589898, 0.0, 14.403276], [9.186898, 0.0, 19.982927], [7.783898, 0.0, 25.562578], [4.499656, 1.487, 14.367873], [15.127656, 1.487, 19.947524], [13.724656, 1.487, 25.527175], [14.203532, 0.0, 15.40248], [12.800532, 0.0, 20.982131], [11.397532, 0.0, 26.561782], [8.269199, 1.487, 15.427395], [6.866199, 1.487, 21.007046], [5.463199, 1.487, 26.586697], [5.993585, 0.0, 16.253164], [4.590585, 0.0, 21.832815], [15.218585, 0.0, 27.412466], [12.036179, 1.487, 16.187499], [10.633179, 1.487, 21.76715], [9.230179, 1.487, 27.346801], [15.315806, 0.0, 18.60204], [13.912806, 0.0, 24.181691], [9.348913, 1.487, 18.641258], [7.945913, 1.487, 24.220909], [12.391187, 0.0, 15.070844], [10.988187, 0.0, 20.650495], [9.585187, 0.0, 26.230146], [6.372156, 1.487, 15.085152], [4.969156, 1.487, 20.664803], [15.597156, 1.487, 26.244454], [6.494956, 0.0, 18.011329], [5.091956, 0.0, 23.59098], [12.467399, 1.487, 17.971117], [11.064399, 1.487, 23.550768], [9.289309, 0.0, 15.743567], [7.886309, 0.0, 21.323218], [6.483309, 0.0, 26.902869], [3.198332, 1.487, 15.709561], [13.826332, 1.487, 21.289212], [12.423332, 1.487, 26.868863]]}, "structure_after_relaxing_A": {"symbols": ["O", "O", "O", "O", "O", "O", "O", "O", "O", "O", "O", "O", "O", "O", "O", "O", "O", "O", "O", "O", "O", "O", "O", "O", "O", "O", "O", "O", "O", "O", "Al", "Al", "Al", "Ga", "Ga", "Ga", "Al", "Al", "Ga", "Ga", "Ga", "Ga", "Ga", "Ga", "Ga", "Ga", "Ga", "Ga", "Ga", "Ga", "O", "O", "O", "O", "O", "O", "O", "O", "O", "O", "O", "O", "O", "O", "O", "O", "O", "O", "O", "O", "O", "O", "O", "O", "O", "O", "O", "O", "O", "O", "Al", "Al", "Al", "Al", "Al", "Al", "Al", "Ga", "Ga", "Ga", "Ga", "Ga", "Ga", "Ga", "Ga", "Ga", "Ga", "Ga", "Ga", "Ga"], "cell": [[12.031, 0.0, 0.0], [0.0, 2.974, 0.0], [5.043242, 0.0, 28.011297]], "positions": [[1.898128, 0.0, 0.631983], [12.526856, 0.0, 6.252835], [11.130961, 0.0, 11.873506], [7.804363, 1.487, 0.657319], [6.422787, 1.487, 6.281903], [5.034434, 1.487, 11.903669], [5.645772, -0.0, 1.432914], [4.259556, 0.0, 7.060957], [2.870814, 0.0, 12.681021], [11.640947, 1.487, 1.454537], [10.242831, 1.487, 7.066669], [8.845433, 1.487, 12.676964], [9.279841, -0.0, 2.428237], [7.890137, 0.0, 8.051922], [6.497301, 0.0, 13.675084], [3.364702, 1.487, 2.512032], [1.971465, 1.487, 8.133025], [12.603936, 1.487, 13.742111], [1.35862, 0.0, 3.199841], [11.995554, 0.0, 8.822682], [7.273016, 1.487, 3.115955], [5.883227, 1.487, 8.741579], [4.98794, 0.0, 4.1892], [3.595135, 0.0, 9.813648], [11.034167, 1.487, 4.183701], [9.64286, 1.487, 9.807935], [8.750939, 0.0, 4.996901], [7.354953, 0.0, 10.617643], [2.824007, 1.487, 4.967833], [13.463373, 1.487, 10.589714], [7.457531, -0.0, 1.772613], [6.070451, 0.0, 7.396396], [4.683599, 0.0, 13.018045], [1.50277, 1.487, 1.800054], [12.137998, 1.487, 7.422133], [10.734155, 1.487, 13.039506], [3.177371, 0.0, 3.855943], [1.784241, 0.0, 9.478208], [9.138643, 1.487, 3.828875], [7.747693, 1.487, 9.452471], [10.623909, 0.0, 1.14892], [9.224261, 0.0, 6.761241], [7.827175, 0.0, 12.382801], [4.625916, 1.487, 1.130136], [3.24023, 1.487, 6.7556], [13.881009, 1.487, 12.375768], [12.053533, 0.0, 4.488496], [10.660048, 0.0, 10.111714], [6.006564, 1.487, 4.494136], [4.614921, 1.487, 10.117829], [9.684187, 0.0, 17.529687], [8.286291, 0.0, 23.107452], [3.621264, 1.487, 17.496421], [14.242994, 1.487, 23.071104], [13.488789, 0.0, 18.277399], [12.084373, 0.0, 23.854455], [7.521317, 1.487, 18.307877], [6.118395, 1.487, 23.895487], [5.112534, 0.0, 19.256513], [15.738665, -0.0, 24.834207], [11.149827, 1.487, 19.302305], [9.751223, 1.487, 24.885389], [10.593874, 0.0, 14.43734], [9.186898, 0.0, 19.982927], [7.78902, -0.0, 25.559919], [4.495798, 1.487, 14.362469], [15.127656, 1.487, 19.947524], [13.719259, 1.487, 25.522783], [14.218416, -0.0, 15.413909], [12.800532, 0.0, 20.982131], [11.409447, -0.0, 26.568929], [8.261754, 1.487, 15.41682], [6.866199, 1.487, 21.007046], [5.448696, 1.487, 26.592525], [5.991929, -0.0, 16.25124], [4.590585, 0.0, 21.832815], [15.192058, -0.0, 27.399244], [12.04795, 1.487, 16.191565], [10.633179, 1.487, 21.76715], [9.248238, 1.487, 27.352695], [15.315806, 0.0, 18.60204], [13.907568, -0.0, 24.178809], [9.348913, 1.487, 18.641258], [7.951881, 1.487, 24.219246], [12.410619, -0.0, 15.07882], [10.988187, 0.0, 20.650495], [9.595164, -0.0, 26.238313], [6.364456, 1.487, 15.079752], [4.969156, 1.487, 20.664803], [15.586049, 1.487, 26.235047], [6.493418, -0.0, 18.009845], [5.091956, 0.0, 23.59098], [12.469296, 1.487, 17.972887], [11.064399, 1.487, 23.550768], [9.273648, 0.0, 15.750172], [7.886309, 0.0, 21.323218], [6.475256, -0.0, 26.875948], [3.207511, 1.487, 15.713931], [13.826332, 1.487, 21.289212], [12.432576, 1.487, 26.88279]]}}, "run_times": ["r²SCAN relaxation of a strained layer in the DFT code, 2 runs (20 atoms): 27 to 44 s each on 16 vCPUs (AMD EPYC, Intel Xeon).", "r²SCAN bands and permittivity of a strained layer in the DFT code, 2 runs (20 atoms): 81 to 173 s each on 16 vCPUs (AMD EPYC).", "r²SCAN, HSE06, dielectric-dependent hybrid and spin–orbit levels of a strained layer in the DFT code, 2 runs (20 atoms): 67 to 166 s each on 16 vCPUs (AMD EPYC).", "r²SCAN relaxation of the superlattice (100 atoms): 104 s on 16 vCPUs (AMD EPYC)."]}